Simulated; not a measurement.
{"material": "amorphous Si₃N₄", "defect": "interstitial Mg", "method": "These results are calculated by density functional theory, in the hybrid HSE06 unless a key names another functional. The film is modelled by 6 periodic cells, with no surface, which were chosen from 32 for a low energy, a wide gap and few dangling bonds. First learned NEP potentials quenched them from the melt at about 20 K/ps and a chosen density, with springs against gas molecules, and the learned PET-MAD-S 1.6 annealed those. r²SCAN then aged each by keeping whichever of over 100 local disturbances lowered it, and r²SCAN+rVV10 relaxed it to zero stress. Plain r²SCAN then relaxed its atoms once more. Each site is a random hollow of a cell. The film only relaxes about the defect, and isn't melted or annealed with it, so an impurity that was there during growth may be bonded otherwise. The search can move the defect by a bond or more, and to another place at each charge. Our plane-wave PAW DFT code relaxed each charge at fixed volume and spin, first in r²SCAN (500 eV) from distorted starts and from the neighbouring charges' structures, and then in HSE06 (450 eV) from the best of those, at Γ. Spin–orbit coupling and zero-point motion are left out. Charged cells have Kumagai and Oba's correction, and vertical levels that of Gake et al., both in our own code, with the film's dielectric constants from perturbation theory in r²SCAN, at Γ in one to three of its cells.", "known_error": "In our tests, mostly on vacancies, H and main-group guests in oxides and nitrides, a site's thermodynamic level in HSE06 moved by 0.05 eV in VASP at the same structures (root mean square), by 0.2 in a cell four times as large, and by 0.2 with 60% more starts, which moved a mean of six sites by 0.1. Most hardly moved, and a few by 1 eV or more. Those starts moved HSE06's vertical levels by 0.4 eV, and formation energies in both HSE06 and r²SCAN by 0.2, apart from two sites in Si₃N₄. Where we compared them, HSE06's gaps of such cells lay from about 1.5 eV under measured ones (SiO₂ and AlN) to about 1 over (Nb₂O₅), so whether a level near an edge is in a real film's gap isn't settled.", "check_against_measurements": "We found no measured level of an identified defect in an amorphous nitride. In HSE06, eleven vertical levels in amorphous oxides were 0.9 eV from measured absorption, photoemission and detrapping energies (root mean square), which misses our bar of 0.6, though an absorption also has the attraction that these leave out. The error in a change was 1.2 eV, against 2.1 for predicting none. HSE06's thermodynamic levels in two silicate glasses failed against redox potentials in melts: under 80% of pairs were in order, and changes were worse than predicting none. A melt compensates each charge and these cells don't, and the errors follow the defect's charge, by about 1 eV for each unit.", "definitions": "A level is the Fermi level at which two relaxed charges are equal in energy, whatever barrier lies between them. A vertical level keeps the atoms of its first charge, and has no attraction between electron and hole. Each method's edges are its own highest filled and lowest empty levels of the same cell with nothing added. They can be tail states, and they and the film's own traps can lie on the miscoordinated atoms that a fast quench leaves. U is the level at which a charge gains an electron less that at which it loses one. It is given only at sites where every carrier is on or beside the defect, and the spin on the Mg changes in both steps with no bond between anions made or broken, so its mean needn't be the difference of the mean levels. A carrier counts as spread if under about half of it lies in a sphere of 15 atoms' volume. So small a cell can't hold a shallow, hydrogen-like state. A state with no unpaired electron is spin-restricted. Each method has its own state of each charge, which is the lowest that it found, except that one with a spread carrier has to be 0.7 eV lower to count, and one with a carrier trapped elsewhere 0.5 eV. Charges that weren't tried can be lower, as the film itself can trap further carriers. A bond is any contact within 0.45 Å of the covalent radii's sum that no third atom bridges at over 80°. Formation energies have the Fermi level at the method's own valence edge, and exchange atoms with hcp Mg. They leave out what the glass itself gained, where undoing the defect shows a gain. If the Mg held all the change, its formal valence would be the charge. An atom's spin or share is that in its Voronoi cell.", "charges_tried": ["+2", "+1", "0"], "site": "5 of 6", "place_angstrom": [7.29, 7.82, 3.45], "the_host_cells_atoms_by_number_of_bonds_in_r2scan": {"N": {"3": 62, "4": 2}, "Si": {"4": 46, "5": 2}}, "structure_before_relaxing_made_from_the_r2scan_host": {"lattice_angstrom": [[10.525, -0.231, 0.111], [-0.231, 10.888, -0.115], [0.111, -0.115, 10.634]], "positions_angstrom": {"N1": [6.14, 2.13, 5.63], "N2": [4.15, 8.65, 9.41], "N3": [0.0, 9.87, 6.11], "N4": [9.1, 1.1, 1.69], "N5": [2.66, 4.14, 2.03], "N6": [0.7, 3.73, 5.88], "N7": [0.6, 5.98, 2.21], "N8": [2.1, 9.37, 7.78], "N9": [10.3, 8.04, 4.06], "N10": [5.44, 8.87, 4.57], "N11": [0.12, 5.37, 7.87], "N12": [2.52, 6.54, 8.42], "N13": [10.25, 6.74, 10.46], "N14": [2.95, 8.1, 3.12], "N15": [2.86, 10.4, 5.28], "N16": [4.92, 2.4, 8.09], "N17": [0.61, 7.28, 6.35], "N18": [9.26, -0.08, 9.71], "N19": [9.66, 2.34, 9.97], "N20": [4.09, 3.38, 10.2], "N21": [3.01, 10.22, 1.38], "N22": [3.93, 6.18, 0.25], "N23": [1.98, 7.76, 0.43], "N24": [7.97, 9.68, 3.12], "N25": [8.22, 8.2, 5.68], "N26": [0.35, 0.19, 3.72], "N27": [6.12, 10.61, 1.55], "N28": [1.26, 1.12, 6.49], "N29": [5.15, 4.62, 6.05], "N30": [10.47, 2.83, 3.38], "N31": [7.03, 5.16, 3.85], "N32": [1.1, 1.26, 0.99], "N33": [8.49, 5.02, 9.68], "N34": [3.44, 2.35, 5.84], "N35": [2.41, 1.85, 3.49], "N36": [1.78, 5.57, 4.56], "N37": [8.13, 8.81, 0.47], "N38": [6.83, 9.54, 8.66], "N39": [6.42, 5.4, 0.99], "N40": [5.69, 7.95, 1.97], "N41": [5.95, 7.3, 7.39], "N42": [8.55, 3.98, 1.61], "N43": [3.24, 7.78, 5.89], "N44": [8.38, 3.35, 5.62], "N45": [6.32, 7.19, 10.03], "N46": [8.67, 6.76, 2.26], "N47": [4.72, 10.14, 7.23], "N48": [7.15, 2.58, 10.06], "N49": [4.84, 0.74, 3.73], "N50": [4.03, 1.66, 1.36], "N51": [7.44, 1.88, 3.26], "N52": [3.21, 0.65, 9.47], "N53": [7.64, 5.71, 6.67], "N54": [7.04, 10.66, 5.75], "N55": [5.97, 4.81, 8.76], "N56": [2.23, 3.36, 8.13], "N57": [9.67, 5.49, 4.77], "N58": [7.55, 1.21, 7.78], "N59": [4.93, 3.42, 3.47], "N60": [4.44, 6.27, 3.86], "N61": [1.66, 4.91, 10.36], "N62": [8.75, 7.65, 8.43], "N63": [0.15, 9.09, 1.59], "N64": [9.34, 1.27, 5.51], "Si65": [6.0, 5.54, 7.22], "Si66": [1.6, 10.38, 6.49], "Si67": [8.34, 9.19, 9.41], "Si68": [9.95, 9.41, 3.14], "Si69": [3.11, 4.68, 0.42], "Si70": [2.07, 8.8, 1.75], "Si71": [3.39, 1.04, 4.69], "Si72": [2.76, 0.76, 0.57], "Si73": [5.68, 3.25, 9.38], "Si74": [6.94, 5.61, 9.91], "Si75": [6.44, 10.62, 7.35], "Si76": [1.4, 4.75, 3.05], "Si77": [4.68, 0.23, 2.08], "Si78": [8.56, 3.54, 10.53], "Si79": [7.62, 5.35, 2.2], "Si80": [7.73, 0.42, 2.46], "Si81": [8.31, 1.43, 9.26], "Si82": [0.03, 0.45, 5.46], "Si83": [3.52, 10.02, 8.53], "Si84": [10.05, 1.04, 0.24], "Si85": [0.92, 6.4, 0.55], "Si86": [4.72, 7.88, 3.34], "Si87": [3.43, 2.38, 8.95], "Si88": [5.4, 6.75, 0.8], "Si89": [5.9, 2.08, 3.99], "Si90": [7.67, 7.37, 7.05], "Si91": [4.92, 2.91, 6.47], "Si92": [7.75, 1.63, 6.09], "Si93": [7.14, 9.31, 4.81], "Si94": [3.21, 7.25, 9.87], "Si95": [9.61, 6.15, 8.97], "Si96": [9.91, 2.84, 5.18], "Si97": [3.59, 2.8, 2.58], "Si98": [9.41, 7.81, 1.01], "Si99": [4.15, 9.3, 5.74], "Si100": [8.1, 4.95, 5.23], "Si101": [0.47, 5.53, 5.91], "Si102": [5.34, 4.91, 4.3], "Si103": [8.87, 2.61, 2.54], "Si104": [2.08, 7.7, 7.17], "Si105": [0.91, 1.52, 2.78], "Si106": [9.96, 6.51, 3.39], "Si107": [2.89, 6.87, 4.43], "Si108": [6.92, 9.07, 1.65], "Si109": [1.61, 4.97, 8.63], "Si110": [10.02, 8.13, 5.72], "Si111": [5.72, 8.21, 8.82], "Si112": [1.89, 2.71, 6.55], "Mg113": [7.29, 7.82, 3.45]}}, "gap_in_hse06_ev": 4.1, "gap_in_r2scan_ev": 3.12, "levels": [{"charges": "+2/+1", "above_valence_edge_in_hse06_ev": 2.33, "below_conduction_edge_in_hse06_ev": 1.78, "above_valence_edge_in_r2scan_ev": 1.64, "notes_on_hse06": ["Here a carrier lies mainly on the film's atoms beyond the defect's first neighbours at charge +1, in a trap that the film has anyway or that the defect made."]}, {"charges": "+1/0", "above_valence_edge_in_hse06_ev": 2.65, "below_conduction_edge_in_hse06_ev": 1.46, "above_valence_edge_in_r2scan_ev": 2.15, "notes_on_hse06": ["Here a carrier lies mainly on the film's atoms beyond the defect's first neighbours at charge +1, in a trap that the film has anyway or that the defect made."]}], "vertical_levels": [{"from_charge": "0", "to_charge": "+1", "above_valence_edge_in_hse06_ev": 0.87, "below_conduction_edge_in_hse06_ev": 3.23}], "states_in_hse06": [{"charge": "+2", "unpaired_electrons": 0, "lowest_of_the_charges_tried_at_fermi_levels": "below 2.33 eV", "formation_energy_in_r2scan_ev": -0.76, "correction_included_in_hse06_ev": 1.16, "bonds_of_the_added_Mg": "N at 2.04, N at 2.12, N at 2.16, N at 2.43, N at 2.56 Å", "unpaired_electrons_tried_in_either_method": [0], "starts": {"HSE06": 1, "r²SCAN": 7}, "largest_force_ev_per_angstrom": 0.007, "relaxed_positions_of_atoms_that_moved_over_0.15_angstrom": {"N40": [5.8, 7.87, 2.07], "Si93": [7.11, 9.5, 4.82], "Mg113": [7.27, 7.2, 3.89]}}, {"charge": "+1", "unpaired_electrons": 1, "carriers": "some trapped elsewhere in the film", "lowest_of_the_charges_tried_at_fermi_levels": "above 2.33 eV and below 2.65 eV", "formation_energy_in_r2scan_ev": 0.88, "correction_included_in_hse06_ev": 0.55, "bonds_of_the_added_Mg": "N at 2.04, N at 2.09, N at 2.15, N at 2.43, Si at 2.50 Å", "atoms_with_most_spin": [{"atom": "Si76", "spin": 0.57, "from_the_added_atom_angstrom": 5.5, "bonds": "N at 1.75, N at 1.75, N at 1.79 Å"}], "other_minima": [{"uncorrected_energy_over_this_in_hse06_ev": 0.51, "unpaired_electrons": 1, "carriers": "on or beside the defect"}], "unpaired_electrons_tried_in_either_method": [1], "starts": {"HSE06": 3, "r²SCAN": 13}, "largest_force_ev_per_angstrom": 0.013, "relaxed_positions_of_atoms_that_moved_over_0.15_angstrom": {"N4": [8.97, 1.0, 1.6], "N5": [2.84, 4.26, 2.03], "N30": [10.22, 2.54, 3.42], "N36": [1.83, 5.72, 4.64], "N40": [5.83, 7.82, 2.08], "N64": [9.32, 1.25, 5.66], "Si76": [1.6, 4.81, 3.12], "Si79": [7.67, 5.21, 2.14], "Si93": [7.1, 9.49, 4.83], "Si103": [8.79, 2.47, 2.53], "Mg113": [7.38, 7.21, 3.86]}}, {"charge": "0", "unpaired_electrons": 0, "carriers": "on or beside the defect", "lowest_of_the_charges_tried_at_fermi_levels": "above 2.65 eV", "formation_energy_in_r2scan_ev": 3.03, "bonds_of_the_added_Mg": "N at 2.01, N at 2.10, N at 2.18, Si at 2.36 Å", "other_minima": [{"uncorrected_energy_over_this_in_hse06_ev": 0.16, "unpaired_electrons": 2, "carriers": "some trapped elsewhere in the film"}], "unpaired_electrons_tried_in_either_method": [0, 2], "starts": {"HSE06": 2, "r²SCAN": 21}, "largest_force_ev_per_angstrom": 0.033, "relaxed_positions_of_atoms_that_moved_over_0.15_angstrom": {"N4": [9.15, 1.25, 1.63], "N10": [4.96, 9.14, 4.47], "N15": [2.72, 10.51, 5.34], "N24": [8.23, 9.84, 2.76], "N25": [8.38, 8.06, 5.85], "Si86": [4.58, 7.97, 3.29], "Si93": [6.63, 9.35, 4.69], "Si99": [3.92, 9.38, 5.78], "Mg113": [7.71, 7.35, 4.09]}}]}